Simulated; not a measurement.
{"formula": "Lu", "space_group": "P6_3/mmc", "property": "the elastic constants, and the bulk, shear and Young's moduli", "method": {"name": "small strains, starting from the crystal as relaxed in r²SCAN+D3", "program": "our DFT code", "run_in": "r²SCAN+D3", "as_run": ["Our DFT code strained the relaxed crystal, in r²SCAN+D3."], "in_general": "The cell is strained slightly along each independent direction, its atoms are relaxed, and the elastic constants are read from the stresses, in the ground state's own method and magnetic order. The moduli are Hill's means for a dense polycrystal at 0 K. They say how a perfect crystal gives at first, and nothing of when it yields or breaks. Our DFT code, VASP or ABINIT gives the forces and stresses, and our own scripts fit the constants to them. Outside our DFT code they also relax the atoms, and they correct VASP's stress for its cutoff."}, "notes": ["Our DFT code strained the relaxed crystal, in r²SCAN+D3."], "structure": {"cell": {"a": 3.453, "c": 5.563}, "sites": [["Lu", "2c", "1/3", "2/3", 0.25]], "relaxed_in": "r²SCAN+D3", "starting_structure": "a measured one from the Crystallography Open Database"}, "values": {"bulk_modulus_in_GPa": 49, "shear_modulus_in_GPa": 37, "Young's_modulus_in_GPa": 89}, "notes_on_the_results": {"notes": ["Elastic constants in GPa (atoms relaxed under strains of about 2%, x along a and y in the plane of a and b): C₁₁ = 102, C₁₂ = 34.4, C₁₃ = 17.4, C₃₃ = 103, C₄₄ = 37.3.", "A polycrystal, by Hill's mean: bulk modulus 49.4 GPa, shear modulus 37.3 GPa, Young's modulus 89.5 GPa, Poisson's ratio 0.20."]}, "run_times": {"this_calculation": ["Our DFT code, r²SCAN+D3 relaxation in a fixed cell for the elastic constants, 5 runs (2 atoms, 8,640 k-points, spin-polarised): from 21 s (1 step) to 3.5 min (3 steps) on 16 vCPUs (AMD EPYC), summing to 7.7 min."]}}